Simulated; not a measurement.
{"formula": "BaYCuFeO5", "space_group": "P4mm", "property": "phonon spectrum", "method": {"name": "harmonic phonons by finite displacements in r²SCAN+U", "program": "The DFT code for the forces and phonopy 4.13 for the interpolation, with our own scripts for the force constants and sums", "known_error": "In our tests of r²SCAN on magnetic insulators, mostly with a U, the highest optical frequency at Γ, without any longitudinal shift, was typically 1% from the measured one and at worst 35% (17 crystals), and the entropy, which lacks the spins' part, up to 22% too low (4)."}, "notes": ["The force constants are from frozen waves at 7 distinct wavevectors, on a superlattice that is at least 10 Å across.", "The LO–TO splitting is from Born charges and ε∞ found by perturbation theory with PBEsol+U, on the crystal as relaxed in PBEsol+U, with a U of 7 eV on Cu and 3.5 eV on Fe, so the longitudinal modes and the highest frequency are less sure than the rest.", "The optical frequencies at Γ are without the shift of the longitudinal modes.", "The sums over the modes are given whether or not the crystal survives to each temperature, and leave out anharmonicity, thermal expansion and the spins' part.", "An instability between the calculated wavevectors could be missed, as could a weak one to a uniform strain.", "The Debye temperature is that of a Debye spectrum with the same mean frequency, and can lie far from the usual one, which rests on the sound waves.", "The dispersion's lines are in the reciprocal axes of the conventional cell, and run from Γ up to the wave that doubles the primitive cell. A point with * is interpolated, which is least sure for the lowest branches, and can make a real mode imaginary. At ζ = 0 the longitudinal modes have their shift for that direction.", "The remaining notes are on the crystal's structure and ground state.", "r²SCAN+U can choose the wrong magnetic order, or give one to a crystal that really has none."], "caution": "The crystal's structure or ground state is in some doubt; see the notes after the results.", "values": {"has_imaginary_modes": false, "highest_frequency_cm-1": 665, "optical_frequencies_at_gamma_cm-1": [93, 93, 116, 137, 137, 151, 181, 184, 184, 232, 263, 263, 320, 320, 325, 344, 351, 351, 469, 534, 534, 579, 579, 630], "highest_longitudinal_frequency_at_gamma_cm-1": 661, "frequencies_at_zone_boundary_cm-1": {"Z": [57, 57, 63, 63, 85, 111, 140, 140, 155, 184, 184, 188, 248, 263, 263, 321, 321, 342, 351, 351, 433, 485, 535, 535, 579, 579, 664], "R": [64, 83, 113, 122, 139, 146, 168, 180, 193, 198, 222, 269, 274, 280, 291, 322, 336, 368, 372, 387, 421, 474, 499, 522, 544, 562, 630], "M": [77, 110, 114, 114, 155, 161, 162, 162, 213, 213, 223, 226, 247, 247, 298, 298, 337, 343, 343, 355, 355, 430, 436, 534, 557, 610, 663], "X": [80, 83, 101, 126, 139, 144, 169, 184, 190, 221, 222, 254, 270, 288, 291, 321, 325, 366, 377, 387, 414, 481, 499, 514, 559, 562, 624], "A": [84, 105, 105, 112, 155, 158, 162, 162, 191, 191, 222, 225, 271, 271, 300, 300, 337, 341, 341, 351, 351, 430, 442, 530, 562, 604, 665]}, "dispersion_cm-1": {"(ζ, 0, 0)": {"ζ = 0": [0, 0, 0, 93, 96, 116, 137, 137, 151, 181, 184, 196, 232, 263, 266, 320, 325, 344, 351, 351, 422, 469, 535, 544, 579, 630, 631], "ζ = 1/4*": [60, 75, 95, 109, 113, 131, 162, 165, 181, 189, 198, 226, 239, 277, 288, 307, 329, 348, 358, 373, 436, 457, 521, 534, 568, 593, 628], "ζ = 1/2": [80, 83, 101, 126, 139, 144, 169, 184, 190, 221, 222, 254, 270, 288, 291, 321, 325, 366, 377, 387, 414, 481, 499, 514, 559, 562, 624]}, "(ζ, ζ, 0)": {"ζ = 0": [0, 0, 0, 93, 96, 116, 137, 137, 151, 181, 184, 196, 232, 263, 266, 320, 325, 344, 351, 351, 422, 469, 535, 544, 579, 630, 631], "ζ = 1/4*": [73, 84, 99, 119, 125, 149, 174, 183, 191, 203, 222, 230, 254, 271, 288, 296, 314, 314, 353, 402, 420, 447, 484, 497, 561, 618, 647], "ζ = 1/2": [77, 110, 114, 114, 155, 161, 162, 162, 213, 213, 223, 226, 247, 247, 298, 298, 337, 343, 343, 355, 355, 430, 436, 534, 557, 610, 663]}, "(0, 0, ζ)": {"ζ = 0": [0, 0, 0, 93, 93, 130, 137, 137, 176, 181, 184, 184, 240, 263, 263, 320, 320, 344, 351, 351, 434, 478, 535, 535, 579, 579, 661], "ζ = 1/4*": [32, 32, 51, 83, 83, 126, 138, 138, 165, 184, 184, 185, 244, 263, 263, 320, 320, 343, 351, 351, 434, 482, 535, 535, 579, 579, 662], "ζ = 1/2": [57, 57, 63, 63, 85, 111, 140, 140, 155, 184, 184, 188, 248, 263, 263, 321, 321, 342, 351, 351, 433, 485, 535, 535, 579, 579, 664]}}, "density_of_states": {"bin_width_cm-1": 40, "percent_of_modes": [0, 5, 9, 10, 12, 8, 9, 8, 9, 5, 4, 4, 4, 4, 3, 3, 3]}, "mean_frequency_cm-1": 297, "mean_frequency_by_element_cm-1": {"Ba": 103, "Y": 173, "Cu": 220, "Fe": 268, "O": 382}, "debye_temperature_of_the_mean_frequency_K": 570, "widest_gap_cm-1": 0, "zero_point_energy_meV_per_atom": 55.2, "vibrational_free_energy_meV_per_atom": {"50 K": 55, "100 K": 53, "200 K": 42, "298 K": 23, "600 K": -75, "1000 K": -261}, "vibrational_entropy_J_per_K_mol_atoms": {"50 K": 1.5, "100 K": 5.9, "200 K": 15.1, "298 K": 22.7, "600 K": 38.3, "1000 K": 50.6}, "isochoric_heat_capacity_J_per_K_mol_atoms": {"50 K": 3.5, "100 K": 9.5, "200 K": 17.1, "298 K": 20.6, "600 K": 23.7, "1000 K": 24.5}, "isochoric_specific_heat_at_298_K_J_per_g_K": 0.435, "mean_on_site_force_constant_N_per_m": {"Ba": 100, "Y": 181, "Cu": 226, "Fe": 291, "O": 157}, "rms_displacement_along_one_axis_at_298_K_Å": {"Ba": 0.084, "Y": 0.069, "Cu": 0.071, "Fe": 0.065, "O": 0.085}, "rms_displacement_along_one_axis_at_0_K_Å": {"Ba": 0.037, "Y": 0.036, "Cu": 0.039, "Fe": 0.038, "O": 0.058}, "rms_displacement_by_axis_at_298_K_Å": {"Ba": {"c": 0.095, "perpendicular to c": 0.079}, "Y": {"c": 0.076, "perpendicular to c": 0.066}, "Cu": {"c": 0.091, "perpendicular to c": 0.059}, "Fe": {"c": 0.068, "perpendicular to c": 0.064}, "O": {"c": 0.097, "perpendicular to c": 0.079}}}, "measured": ["Measured on BaYFeCuO5 (alloy, P4/mmm): highest zone-centre phonon 675 cm⁻¹ (300 K, Raman)."], "structure": {"cell": {"a": 3.859, "c": 7.779}, "sites": [["Ba", "1a", 0, 0, 0], ["Y", "1a", 0, 0, 0.4674], ["Cu", "1b", 0.5, 0.5, 0.2576], ["Fe", "1b", 0.5, 0.5, 0.7111], ["O", "1b", 0.5, 0.5, 0.949], ["O", "2c", 0.5, 0, 0.2803], ["O", "2c", 0.5, 0, 0.644]], "relaxed_in": "r²SCAN+U (U = 2.5 eV on Fe)", "starting_structure": "a calculated one from the Materials Project"}, "ground_state": {"method": "r²SCAN+U", "program": "dft", "energy_above_hull_meV_per_atom": 0, "magnetic_order": "antiferromagnetic"}, "notes_on_the_results": {"notes": ["The zone's boundary is listed only where a wave doubles the cell. The softest mode there has 78% of its kinetic energy on Ba, and moves the atoms mostly perpendicular to c. Ba moves furthest.", "The spectrum has no gap wider than 6 cm⁻¹.", "The forces are those of its calculated antiferromagnetic order at 0 K.", "The remaining notes are on the crystal's structure and ground state.", "The crystal has moments on Cu, which has no U, and in our tests on such compounds the gap in r²SCAN+U was typically a third of HSE06's."]}, "run_times": {"this_property": ["r²SCAN+U single point, 41 runs (spin-polarised): from 45 s to 4.1 min (both of those: 18 atoms, 256 k-points) on 16 vCPUs, summing to 81 min.", "r²SCAN+U single point, 25 runs (36 atoms, 128 k-points, spin-polarised): 85 s to 2.8 min each on 16 vCPUs (AMD EPYC), summing to 55 min.", "PBEsol+U single point, 6 runs (18 atoms, spin-polarised): from 14 s (32 k-points, light settings) to 57 s (256 k-points) on 4 vCPUs (AMD EPYC), summing to 2.9 min.", "PBEsol+U search for the lowest filling of the orbitals, 2 runs (18 atoms, 16 k-points, spin-polarised, light settings): 7 to 19 s each on 4 vCPUs (AMD EPYC).", "PBEsol+U relaxation (18 atoms, 100 k-points, spin-polarised, 7 steps): 27 s on 16 vCPUs (AMD EPYC).", "PBEsol+U single point with band energies (18 atoms, 200 k-points, bands at 62 k-points, spin-polarised): 24 s on 16 vCPUs (AMD EPYC).", "PBEsol+U single point with band energies (18 atoms, 200 k-points, bands at 17 k-points, spin-polarised): 51 s on 4 vCPUs (AMD EPYC).", "PBEsol+U DFPT permittivity and Born charges with their ground state (18 atoms, 100 k-points, 240-point k-mesh for the field's response in a reduced basis, spin-polarised): 6.9 min on 16 vCPUs (AMD EPYC).", "phonopy, phonon spectrum and thermal properties from given force constants (9 atoms): 2 s on 4 vCPUs (AMD EPYC).", "phonopy, phonon density of states from given force constants (9 atoms): 2 s on 4 vCPUs (AMD EPYC).", "phonopy, phonon dispersion from given force constants (9 atoms): 2 s on 4 vCPUs (AMD EPYC).", "Together these used 39 vCPU-hours."]}}